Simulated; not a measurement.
{"formula": "WOBr4", "space_group": "I4", "property": "point defect", "of": {"defect": "N on O's site"}, "method": {"name": "DD-RSH-CAM supercell at one k-point, with the atoms held where r²SCAN+rVV10 left them after a search in PBEsol, and corrected for its size", "program": "VASP 6.6.1, with our DFT code for the band gap and the permittivities, and pydefect 0.10.1 for the correction", "known_error": "Four deep acceptors' levels were 0.4 to 1.2 eV deeper than measured."}, "notes": ["Charges from +1 to −1 were calculated, in a supercell of 48 atoms whose images lie 11.9 Å apart. There, at one mean-value k-point, away from Γ, VASP relaxed six defect structures with PBEsol, and then, with r²SCAN+rVV10, the best at each charge that the defect held. A relaxation stops, often at its first step in the second functional, once it is predicted to gain under 4 meV more in the first or 8 meV in the second, and that gain is counted. One that runs out of steps may have up to 50 meV left. The size correction (after Kumagai and Oba) uses a static permittivity of 8.2 to 9.4 by axis.", "Only the nearest neighbours are listed, so longer bonds may be left out.", "The remaining notes are on the crystal's structure and ground state.", "The gap of a halide in r²SCAN+rVV10 is typically 25 to 35% too narrow, by our tests.", "With spin–orbit coupling a gap in r²SCAN+rVV10 is usually too narrow, so it needn't be nearer the real one than the gap without."], "caution": "Some of these results are doubtful; see the notes after them.", "structure": {"cell": {"a": 9.03, "c": 3.85}, "sites": [["W", "2a", 0, 0, 0], ["O", "2a", 0, 0, 0.4557], ["Br", "8c", 0.0715, 0.7388, 0.9377]], "relaxed_in": "r²SCAN+rVV10", "starting_structure": "a calculated one from the Materials Project"}, "values": {"host_band_gap_eV": 2.27, "stable_charges": [0, -1], "further_charges_may_be_stable": true, "transition_levels": [{"charges": "0/-1", "above_valence_band_eV": 1.11, "below_conduction_band_eV": 1.17}]}, "ground_state": {"method": "r²SCAN+rVV10", "program": "our DFT code", "energy_above_hull_meV_per_atom": 0, "magnetic_order": "none"}, "notes_on_the_results": {"notes": ["VASP then ran DD-RSH-CAM on three of the defect's structures and on the perfect cell, with the atoms held. Those are the states that were stable in r²SCAN or might become so, and the hybrid hasn't tested any other charge. The valence-band top is the perfect cell's highest level, moved by r²SCAN's step from its k-point to the true top, and the gap of 2.3 eV is DD-RSH-CAM's by our DFT code. These values leave out spin–orbit coupling, which narrows the ground state's gap by 0.21 eV. DD-RSH-CAM's share of exact exchange falls from 100% at short range to 16% at long range, which is the inverse of the crystal's electronic permittivity, and is half way between at 0.4 Å. Where a band edge is made of d levels whose shell isn't full, DD-RSH-CAM's gap can be far too wide: by 1 to 3 eV in the monoxides from MnO to NiO (Liu et al., 2020, J. Phys.: Condens. Matter 32, 015502). In our tests it is 0.7 eV too wide in TiO₂, whose shell is empty, and in LiCoO₂, whose cobalt has no moment, it is 6.5 eV where HSE06 gives 4.2.", "As the Fermi level rises through the gap, the defect's charge goes from 0 to −1. (0/−1) lies 1.11 eV above the valence-band top and 1.17 eV below the conduction-band bottom. No positive state was found to be stable in the gap (but no starting structure put a second hole into the first one's distortion).", "Counting from the valence-band top, the study from r²SCAN+rVV10's energies, in HSE06's gap of 1.8 eV, has (0/−1) at 0.80 eV. That puts (0/−1) 1.00 eV below HSE06's conduction-band bottom. That study's energy at a charge of 0 isn't plain r²SCAN's, whose self-interaction tends to spread a carrier. The trapped hole's energy is taken from its orbital, as calculated in the same structure without that carrier.", "At a charge of −1, it has 2 W at 1.74 to 1.99 Å, where O had 2 W at 1.75 to 2.10 Å. At a charge of 0, with one unpaired electron and 83% of the atoms' spin on two Br, it has 2 W at 1.72 to 2.05 Å, where O had 2 W at 1.75 to 2.10 Å.", "At a charge of 0, DD-RSH-CAM leaves a force of 1.1 eV/Å, net of any in the perfect cell, on an atom, so that state might gain up to some tenths of an eV by relaxing. With self-interaction taken out, the study in r²SCAN traps a hole 0.80 eV from the valence-band top, at a charge of 0. Methods can differ by half an eV or more on such a carrier, even on one structure."]}, "run_times": {"this_property": ["Our DFT code, r²SCAN DFPT permittivity and Born charges with their ground state (6 atoms, 160 k-points, further k-points of its own for the field's response): 9 s on 16 vCPUs (AMD EPYC).", "Our DFT code, RPA@r²SCAN dielectric matrix at one q-point with its ground state (6 atoms, 3 k-points, 655 empty bands, 150 eV screening cutoff): 29 s on 16 vCPUs (Intel Xeon).", "Our DFT code, DD-RSH-CAM single point (6 atoms, 162 k-points): 97 s on 16 vCPUs (Intel Xeon).", "Our DFT code, DD-RSH-CAM's screened stand-in single point with band energies (6 atoms, 162 k-points, bands at 1 k-point): 3.8 min on 16 vCPUs (Intel Xeon).", "Our DFT code, r²SCAN single point, 2 runs (6 atoms): 5 s (81 k-points) and 14 s (320 k-points) on 4 vCPUs (AMD EPYC).", "Our DFT code, r²SCAN single point with band energies, 2 runs (6 atoms, 81 k-points): 7 s (bands at 18 k-points) and 14 s (bands at 79 k-points) on 4 vCPUs (AMD EPYC).", "Our DFT code, HSE06 single point with band energies (6 atoms, 162 k-points, bands at 1 k-point): 37 s on 16 vCPUs (AMD EPYC).", "Our DFT code, r²SCAN single point with band energies (6 atoms, 192 k-points, bands at 4 k-points): 12 s on 4 vCPUs (Intel Xeon).", "Our DFT code, r²SCAN DFPT Γ-point phonons, permittivity and Born charges with their ground state (6 atoms, 160 k-points, further k-points of its own for the field's response): 20 s on 16 vCPUs (Intel Xeon).", "pydefect, finite-size charge corrections, 14 runs: 2 to 3 s each on 4 vCPUs, summing to 30 s.", "Its runs, timed or not, include those on the perfect crystal, and the semilocal search for the defect's structures."]}}